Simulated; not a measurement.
{"step": "Co(iPr-dad)* → Co(CH3CH(CH3)NCHCHNC(CH3)CH3)* + H*", "abbreviations": {"iPr-dad": "1,4-diisopropyl-1,4-diazabutadiene, C8H16N2"}, "face": "CoAl(110)", "about": "Part of a network of reactions for the thermal atomic layer deposition of CoAl on itself. The slab was cut from the crystal at rev-vdW-DF2's lattice (a = 2.839 Å), and is 6.2 Å thick, with its lowest 50% of atoms held and Al and Co outermost. It's the face that NiAl and RhAl have lowest in rev-vdW-DF2, and its surface energy is 5% above that of CoAl's own lowest, (210), at the middle of the film's range of chemical potentials. In rev-vdW-DF2's tests of this slab with Cl, CO and an adatom, a finer k-mesh than the energies' moved an energy of adsorption by up to 0.02 eV (0.8%), a wider cell (where the site was the same) by 0.006 eV (0.3%), and more held layers by 0.04 eV (1.9%), where the percentages are of those energies' mean size. The clean slab has no moment in rev-vdW-DF2, but r²SCAN+rVV10 has a magnetic state that is 41 meV an atom lower, which isn't used.", "method": "Plane-wave PAW DFT in our DFT code. rev-vdW-DF2 made the structures and vibrations, from starts that learned potentials proposed, and r²SCAN+rVV10, optB88-vdW and RPBE are single points on those structures. optB88-vdW is close kin to rev-vdW-DF2, so their agreement shows little, and RPBE has no dispersion, so it binds large fragments too weakly. A star marks what is adsorbed. Each fragment is alone in its cell on a clean face, where a film that grows is crowded and rough. Energies are electronic, with no zero-point energy unless they say so. The slab is Al56Co56, with its lowest 56 atoms held, in a cell of 1.60 nm² by 25 Å, with a dipole correction. Its k-mesh is 2×2 shifted for structures and 2×2 shifted for energies, which are extrapolated from a Gaussian smearing of 0.2 eV. Each energy had a search for lower electronic states. rev-vdW-DF2's also tested for a magnet, and the other methods have spin only where it found one. Wavenumbers are with the slab held still, so by the reduced mass the stretch of a bond to one of its atoms is too low, by up to about half where that atom is much the lighter. Reactants and products are each at their lowest found, and apart, from runs that aren't among those timed here. Atoms count as bonded within 1.22 times the sum of their covalent radii plus 0.1 Å, and hollows of different stacking aren't told apart.", "search": "The learned potential PET-MAD began 18 scans and 40 guesses with the bonds half made, and refined the lowest, which it also tried at 24 other places. Another learned potential climbed from 32 copies of the lowest tops. DFT tried 3 of the lowest paths, and a lower one may exist. Moves between sites and conformers are taken to be faster than the step. One calculator jumped between all these structures, which is the likely cause of any warning on its trajectory's energy.", "known_errors": ["Against 15 barriers of small molecules on Ru, Rh, Ir and NiAl, derived from measurements (three are those of functionals that match molecular beams, one of them RPBE), the mean absolute error was 0.41 eV (46% of the mean size) in rev-vdW-DF2, 0.50 (55%) in r²SCAN+rVV10, 0.35 (39%) in optB88-vdW and 0.16 (18%) in RPBE. On average rev-vdW-DF2 put the 7 from the gas 0.56 eV (77%) too low, the 5 splittings on the surface 0.29 eV (31%) too low and the 3 recombinations 0.28 eV (22%) too high. In rev-vdW-DF2, 29 differences between them of over 0.2 eV (0.87 on average) were 58% off, and 86% had the right sign. So rev-vdW-DF2 missed our pass mark (0.2 eV and 25%, with differences under 50% off and 85% right in sign). RPBE met it. Trends between faces are barely tested. No measured case had a halogen, a precursor or a large ligand, or was on Mo or a silicide.", "In all 26 whole reactions that were checked against tabulated enthalpies (of metal halides, carbonyls and RuO₄), all four methods put the way from the gaseous precursor to the film too far uphill, by a mean 1.6 to 1.9 eV a molecule (47% to 57% of the mean size). Their spread doesn't show this error, and how it's shared among the steps is unknown.", "A random 162 steps were searched again on PET-MAD alone, about three times as hard and from another seed. In rev-vdW-DF2 its top was over 0.1 eV lower (about 14% of a typical barrier) in 24, and that much higher in 11. Only 10 of the lower ones were converged saddles that lead to the products, and those were at most 0.5 eV lower.", "As a test of the program alone, VASP made r²SCAN+rVV10 single points on the same structures for 1099 steps of smaller fragments without spin. Its barriers differed from our DFT code's by a mean 0.004 eV (0.6% of their mean size), and by at most 0.03."], "outcome": "The top is a saddle that was converged on DFT's forces, with a negative curvature along its mode. DFT relaxations from its two sides gave the structures before and after it. Those could stop at 0.05 eV/Å, so either may be a shelf and no true minimum.", "top_above_the_reactants_eV": {"rev-vdW-DF2": 0.12, "r²SCAN+rVV10": 0.09, "optB88-vdW": 0.15, "RPBE": 0.2, "range": "0.11 eV, 79% of their mean size (0.06 eV without RPBE)"}, "reaction_energy_eV": {"rev-vdW-DF2": -0.33, "r²SCAN+rVV10": -0.38, "optB88-vdW": -0.3, "RPBE": -0.41, "range": "0.11 eV, 31% of their mean size (0.08 eV without RPBE)", "signs": "agree"}, "rates": {"about": "By transition-state theory, at kT/h over the highest in free energy of the top and the two sides, with no tunnelling, diffusion or count of equivalent paths. Where two fragments meet, a constant is per site, and is to be multiplied by both coverages. The adsorbate's atoms vibrate harmonically on a rigid slab, with imaginary modes and those under 50 cm⁻¹ raised to that, which understates the entropy of what is loosely bound.", "°C": [200, 300, 400], "forward": {"rev-vdW-DF2_zero_point_change_to_the_top_eV": -0.1, "rev-vdW-DF2_prefactor_over_the_top_at_300_°C_per_s": "5.1e+12", "log10_rate_constant_per_s": {"rev-vdW-DF2": [12.5, 12.6, 12.6], "r²SCAN+rVV10": [12.7, 12.8, 12.8], "optB88-vdW": [12.2, 12.3, 12.4], "RPBE": [11.6, 11.8, 12.0], "range": [1.1, 1.0, 0.8], "range_without_RPBE": [0.5, 0.5, 0.4]}}, "backward": {"rev-vdW-DF2_zero_point_change_to_the_top_eV": -0.01, "rev-vdW-DF2_prefactor_over_the_top_at_300_°C_per_s": "6.7e+11", "log10_rate_constant_per_s": {"rev-vdW-DF2": [7.2, 8.0, 8.6], "r²SCAN+rVV10": [6.9, 7.8, 8.4], "optB88-vdW": [7.1, 7.9, 8.5], "RPBE": [5.4, 6.5, 7.3], "range": [1.8, 1.5, 1.3], "range_without_RPBE": [0.3, 0.2, 0.2]}}}, "in_rev-vdW-DF2": {"apart": {"Co(iPr-dad)*": "Co to 2 Al and 1 Co; N to 1 Co; C to 1 Co (×2)", "Co(CH3CH(CH3)NCHCHNC(CH3)CH3)*": "Co to 2 Al and 1 Co; C to 1 Co; C to 1 Al and 1 Co; N to 1 Co", "H*": "H to 2 Co"}, "along_the_path": {"before": {"eV_against_the_top_on_the_structures_mesh": -0.13, "parting_C18–H19_Å": 1.2, "bonded": "Co to 2 Al and 1 Co; N to 1 Co; C to 1 Al and 1 Co; C to 1 Co; H to 1 Co"}, "top": {"eV_against_the_top_on_the_structures_mesh": 0.0, "parting_C18–H19_Å": 1.57, "bonded": "Co to 2 Al and 1 Co; N to 1 Co; C to 1 Al and 1 Co; C to 1 Co; H to 1 Co"}, "after": {"eV_against_the_top_on_the_structures_mesh": -0.44, "parting_C18–H19_Å": 3.08, "bonded": "Co to 2 Al and 1 Co; N to 1 Co; C to 1 Al and 1 Co; C to 1 Co; H to 2 Co"}}, "at_the_top": {"bonds_to_the_slab_Å": {"Co1–Al(s)": [2.29, 2.44], "Co1–Co(s)": [2.41], "N12–Co(s)": [1.94], "C13–Co(s)": [2.09], "C13–Al(s)": [2.49], "C15–Co(s)": [2.11], "H19–Co(s)": [1.61]}, "own_bonds_Å": {"C2–C6": 1.52, "C6–C8": 1.53, "Co1–N12": 1.89, "C6–N12": 1.49, "N12–C13": 1.45, "C13–C15": 1.44, "Co1–N17": 1.92, "C15–N17": 1.42, "N17–C18": 1.35, "C18–C20": 1.51, "C18–C24": 1.51}, "bader_charge_e": -1.1, "bader_charges_e": {"Co1": -0.11, "C2": 0.0, "C6": 0.31, "C8": 0.02, "N12": -0.96, "C13": 0.05, "C15": 0.21, "N17": -1.12, "C18": 0.48, "C20": 0.02, "C24": 0.02}, "work_function_eV": {"clean": 5.01, "with_it": 3.99}, "d_band_centre_of_the_bonded_atoms_when_clean_eV": -0.72, "moment_of_the_cell_μB": 1.13, "largest_move_of_a_slab_atom_Å": 0.24, "wavenumbers_cm-1": "470i 73 79 89 95 125 145 161 168 177 196 205 210 221 241 263 274 308 320 387 404 424 441 473 521 540 585 632 681 761 799 809 827 877 900 904 923 929 942 966 981 1042 1069 1092 1111 1128 1143 1227 1243 1270 1292 1297 1333 1341 1349 1356 1362 1400 1405 1409 1416 1417 1440 1440 1449 1480 2828 2847 2897 2922 2930 2945 2948 2956 2985 3002 3013 3014 3025 3026 3060", "structure_Å": "Co1 0.00 0.00 1.69; C2 0.43 2.78 3.06; H3 0.57 3.55 3.84; H4 0.84 3.17 2.11; H5 1.03 1.89 3.34; C6 -1.05 2.42 2.95; H7 -1.63 3.32 2.67; C8 -1.55 1.89 4.29; H9 -2.63 1.67 4.28; H10 -1.37 2.64 5.07; H11 -1.02 0.96 4.57; N12 -1.25 1.41 1.86; C13 -2.59 0.86 1.81; H14 -3.37 1.49 2.26; C15 -2.65 -0.57 2.06; H16 -3.54 -0.98 2.55; N17 -1.39 -1.13 2.39; C18 -1.27 -2.43 2.74; H19 -1.25 -3.09 1.31; C20 0.09 -2.83 3.25; H21 0.24 -3.91 3.18; H22 0.88 -2.32 2.68; H23 0.18 -2.53 4.31; C24 -2.44 -3.19 3.31; H25 -2.20 -4.26 3.36; H26 -3.36 -3.08 2.72; H27 -2.65 -2.83 4.34; Al(s) 1.57 0.64 -0.06; Al(s) -0.76 -1.11 -0.16; Co(s) -0.80 1.49 -0.02; Al(s) -3.20 2.34 -0.10; Co(s) -3.06 -0.14 0.04; Co(s) -0.85 -3.53 -0.18"}}, "notes": ["Whatever has over nine atoms other than H is in a wider cell than the rest. Each energy is taken against its own cell's clean slab."], "doubts": ["Some of these results are doubtful; see the notes after them."], "notes_on_the_results": {"doubts": ["Co(iPr-dad)* has a moment, but r²SCAN+rVV10 would make the whole slab a magnet. So that method ran without spin, and its energy includes rev-vdW-DF2's change with spin, of -0.13 eV.", "Co(CH3CH(CH3)NCHCHNC(CH3)CH3)* has a moment, but r²SCAN+rVV10 would make the whole slab a magnet. So that method ran without spin, and its energy includes rev-vdW-DF2's change with spin, of -0.12 eV.", "The top has a moment, but r²SCAN+rVV10 would make the whole slab a magnet. So that method ran without spin, and its energy includes rev-vdW-DF2's change with spin, of -0.12 eV."]}, "run_times": ["a search for a fragment's poses with the learned potential PET-MAD (139 atoms): 809 s on 16 vCPUs (AMD EPYC).", "a search for a step's saddles with the learned potential PET-MAD (139 atoms): 1,932 s on 16 vCPUs (AMD EPYC).", "rev-vdW-DF2 search for a saddle and its ends in our DFT code, with the learned potential PET-MAD choosing the steps, 2 runs (139 atoms): 1,464 to 4,223 s each on 16 vCPUs (AMD EPYC, Intel Xeon).", "rev-vdW-DF2 relaxation of a slab in our DFT code (112 atoms): 90 s on 16 vCPUs (AMD EPYC).", "rev-vdW-DF2 single point on a slab in our DFT code, with a search for lower electronic states, 4 runs (112 to 139 atoms): 39 to 1,144 s each on 16 vCPUs (AMD EPYC, Intel Xeon).", "r²SCAN+rVV10 single point on a slab in our DFT code, with a search for lower electronic states, 2 runs (112 to 139 atoms): 172 to 229 s each on 16 vCPUs (AMD EPYC).", "optB88-vdW single point on a slab in our DFT code, with a search for lower electronic states, 2 runs (112 to 139 atoms): 59 to 2,504 s each on 16 vCPUs (AMD EPYC).", "RPBE single point on a slab in our DFT code, with a search for lower electronic states, 2 runs (112 to 139 atoms): 37 to 1,951 s each on 16 vCPUs (AMD EPYC, Intel Xeon).", "searches for saddles and their ends with a learned potential, and not DFT (139 atoms): 26 s on one shared H100.", "rev-vdW-DF2 force constants of an adsorbate by finite differences in our DFT code, 5 runs (139 atoms): 1,076 to 5,014 s each on 16 vCPUs (AMD EPYC, Intel Xeon)."]}